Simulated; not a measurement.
{"formula": "C6H6AgLiN4", "space_group": "P2_1/c", "property": "spin–orbit splittings at the band edges", "method": {"name": "r²SCAN with spin–orbit coupling", "program": "dft", "known_error": "In our tests on 11 semiconductors with no atom heavier than tellurium, r²SCAN's split-off energies were typically 5% under the measured ones (in Carrier and Wei, arXiv:cond-mat/0403409), while its gaps are usually too narrow, and its spin splittings have had only one test against measurement (Sakano et al., arXiv:1205.3005)."}, "notes": ["The bands, and so the gap, were made self-consistent with spin–orbit coupling, with no atom moved.", "The crystal has an inversion, which with time reversal keeps every level twofold, so no band's spins are split.", "Coordinates of k are in the reciprocal axes of the conventional cell.", "The remaining notes are on the crystal's structure and ground state.", "The gap in r²SCAN+rVV10 is typically 20 to 30% too narrow, by our tests."], "caution": "The crystal's structure or ground state is in some doubt; see the notes after the results.", "values": {"r²SCAN_gap_without_the_coupling_eV": 3.58, "r²SCAN_gap_with_the_coupling_eV": 3.56, "valence_top_at": "Γ", "conduction_bottom_at": "zone-boundary point k = (0.5, 0, 0)", "valence_spin_splitting_meV": 0, "valence_spin_splitting_coefficient_α_eV_Å": 0, "conduction_spin_splitting_meV": 0, "conduction_spin_splitting_coefficient_α_eV_Å": 0}, "structure": {"cell": {"a": 7.579, "b": 17.57, "c": 6.66, "beta": 93.02}, "sites": [["Li", "4e", 0.0784, 0.0824, 0.2389], ["Ag", "4e", 0.5221, 0.7168, 0.4002], ["C", "4e", 0.1085, 0.6766, 0.7928], ["C", "4e", 0.1081, 0.5948, 0.8038], ["C", "4e", 0.3048, 0.65, 0.3358], ["C", "4e", 0.3174, 0.0604, 0.866], ["C", "4e", 0.3033, 0.2032, 0.4876], ["C", "4e", 0.4218, 0.0331, 0.7068], ["N", "4e", 0.1099, 0.5294, 0.8121], ["N", "4e", 0.1722, 0.6177, 0.3064], ["N", "4e", 0.2338, 0.0823, 0.9937], ["N", "4e", 0.21, 0.1564, 0.4193], ["H", "4e", 0.111, 0.7002, 0.9441], ["H", "4e", 0.0104, 0.1963, 0.7913], ["H", "4e", 0.2246, 0.6956, 0.7162], ["H", "4e", 0.3326, 0.0114, 0.5861], ["H", "4e", 0.5093, 0.5124, 0.2627], ["H", "4e", 0.5006, 0.5798, 0.8507]], "relaxed_in": "r²SCAN+rVV10", "starting_structure": "a measured one from the Crystallography Open Database"}, "ground_state": {"method": "r²SCAN+rVV10", "program": "dft", "energy_above_hull_meV_per_atom": 265, "magnetic_order": "none"}, "notes_on_the_results": {"notes": ["Without the coupling, neither edge is a threefold level that lies clear of the other bands, so no split-off energy is given.", "The remaining notes are on the crystal's structure and ground state.", "The crystal's relaxation moved far from the starting structure.", "Its volume ends 12% smaller and its cell's c ends 10% shorter than in the measured structure from which it began. The calculation leaves out thermal and zero-point expansion."]}, "run_times": {"this_property": ["r²SCAN single point, 2 runs (72 atoms): 15 s (12 k-points) and 31 s (56 k-points) on 16 vCPUs (AMD EPYC).", "r²SCAN single point with band energies, 2 runs (72 atoms, 12 k-points): 16 s (bands at 11 k-points) and 25 s (bands at 28 k-points) on 16 vCPUs (AMD EPYC).", "r²SCAN+SOC single point with band energies (72 atoms, 12 k-points, with a search for the band edges over many further k-points): 40 s on 16 vCPUs (AMD EPYC).", "Together these used 34 vCPU-minutes."]}}